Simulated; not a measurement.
{"film": "amorphous In–Zn oxide (In:Zn = 1:2)", "atoms_in_a_cell": {"In": 24, "Zn": 48, "O": 84}, "method": "Plane-wave PAW calculations in our DFT code, on periodic amorphous cells of about 72 metal atoms, which a learned potential quenched and r²SCAN relaxed. The other methods are single points there, and the nuclei are at rest. DD-PBE0 has 1/ε∞ of exact exchange, and HISS is a double range-separated hybrid. DD-RSH-CAM has Thomas and Fermi's range here, counting the d shells, which isn't fitted to ε(q) as the published method's is. In the gaps that share is 0.249 and that range 1.29 Å⁻¹, while for ε∞ DD-PBE0's share is 1.11 over r²SCAN's ε∞ of the cell. The structures are from the one k-point (¼, ¼, ¼), and the levels and masses from a 2×2×2 mesh that includes Γ. Permittivities are by perturbation theory, with the field on a shifted 2×2×2 mesh. The middle of the smooth cutoff is at 540 eV, or 510 in the hybrids and 570 in TASK, and the ageing's trials were at 330.", "film's_making": "The film is modelled by 7 cubic, periodic and stoichiometric cells of 156 atoms, with no surface and no hydrogen of their own. A learned potential cooled each from a melt, at 10 K/ps from 1,900 to 700 K, at no pressure. 1 more of this film's cells was dropped for beginning to crystallise. r²SCAN relaxed the cells to zero pressure, though a cube keeps a shear stress of about 1 GPa, and aged them: it put a vacancy (neutral, and +2) or a proton at each O, or a hydride beside each metal atom, relaxed, undid that and relaxed again, and kept any form that was over 0.04 eV lower with no O–O or metal–metal bond. A wider search can still find lower ones. A sputtered or ALD film isn't made so, and its structure may differ.", "definitions": "The gap is from the highest filled level to the lowest empty one. The former is a localised tail state, so it isn't a Tauc gap. An edge's zero is the electrostatic potential within 0.5 Å of the O nuclei, less the free atom's, as a mean. It depends on the PAW datasets, so only changes between films in one method mean anything. Those aren't band offsets, since the zero moves with O's neighbours, as a core level does. The mass is the mean of three at the conduction band's minimum, with no carriers. The ions' part is harmonic and at fixed strain, and one soft mode can raise it greatly, so a film's is its cells' median. A metal atom is bonded to each O within 2.65 Å for In, 2.4 for Ga and 2.5 for Zn. The number of atoms that a state is spread over is the inverse of the sum of their shares' squares. Bragg strength is the mean of the three largest |⟨exp(ik·r)⟩|², and crystal-like atoms are counted by Steinhardt's q₆, each for the more ordered of the cations and the anions. A cell that passed 0.35 or 25% was dropped.", "known_errors": "In one cell of InGaZnO₄, Γ alone gave gaps within 0.05 eV (1.1%) of this mesh's in r²SCAN, TASK, HSE06, PBE0, DD-RSH-CAM and G₀W₀, and finer meshes raised r²SCAN's ε∞ by 0.4%. G₀W₀'s gap there, at Γ, was 21% wider from HSE06 than from r²SCAN. Before any ageing, eight cells of InGaZnO₄ that were three times as large had mean gaps at Γ 11 ± 4% narrower in r²SCAN and 7 ± 2% in HSE06 than eight of this size (with standard errors). So the gap isn't converged in size, probably since a larger cell holds a deeper tail state. In r²SCAN those cells were 1.3 ± 0.8% denser, and their mean bonds 0.1 to 0.2% longer. For ten cells drawn at random across the films, r²SCAN in VASP (at 600 eV, with its own PAW datasets) gave gaps at Γ 1.2 to 2.7% narrower than our DFT code's, and pressures of 0.8 to 1.1 GPa, which our DFT code's stiffnesses turn into 0.8 to 1.2% more volume. With harder datasets, at 750 eV and Γ alone, one of them had −0.6 GPa.", "lab_check": "Against measured films, r²SCAN's densities of InGaZnO₄, In₂O₃ and Ga₂O₃ were 2.3% off and the peaks of six bond lengths 0.9% (root mean squares), within our bars of 5 and 2%. Ten measured gaps, of eight compositions from In:Ga:Zn 1:0:1 to Ga₂O₃, were compared with the nearest of ours. On average HSE06's were 21% too narrow, which misses our bar of 15%, r²SCAN's 56%, TASK's 25% and those of G₀W₀ on r²SCAN 6%, while HISS's were 8% too wide, DD-PBE0's 9% and DD-RSH-CAM's 34%. A measured gap is an extrapolated onset, which leaves out the tail states that set these. HSE06's changes with composition were off by 18% of the measured changes (0.14 eV), within our bar of 50%. With no bar set, for InGaZnO₄ and Ga₂O₃ the root of DD-PBE0's ε∞ was 3 to 5% under the refractive index at 620 to 980 nm, and that ε∞ with the ions' part was 1 and 10% over the static permittivity. The masses and edges weren't checked.", "cell": 6, "structure_in_r²SCAN": {"cube's_side_Å": 12.6061, "positions_Å": ["In 12.021 10.088 8.624", "In 3.108 10.350 10.614", "In 5.505 2.452 12.241", "In 6.186 8.338 3.155", "In 3.747 0.718 5.930", "In 4.425 3.568 8.484", "In 12.367 3.715 5.436", "In 0.325 4.324 11.475", "In 10.618 10.110 5.765", "In 6.389 5.050 6.500", "In 11.848 1.523 0.952", "In 8.072 9.978 0.412", "In 7.895 3.411 9.729", "In 1.480 5.048 7.856", "In 6.987 1.816 7.357", "In 3.308 3.947 4.613", "In 1.399 9.744 5.107", "In 3.810 6.879 6.285", "In 5.059 5.044 2.050", "In 6.935 2.444 3.813", "In 11.012 4.682 2.545", "In 10.354 11.681 11.479", "In 4.531 7.133 9.449", "In 8.635 6.772 1.495", "Zn 8.734 0.645 1.518", "Zn 1.245 11.881 0.445", "Zn 9.663 5.402 11.247", "Zn 11.731 6.640 0.577", "Zn 2.554 2.197 10.454", "Zn 9.676 6.073 5.793", "Zn 10.634 1.197 7.859", "Zn 6.290 11.706 5.310", "Zn 7.589 0.150 11.052", "Zn 8.615 6.556 8.464", "Zn 2.233 12.145 8.501", "Zn 0.001 6.818 10.063", "Zn 6.706 8.074 6.695", "Zn 8.703 10.273 3.345", "Zn 11.624 7.137 7.204", "Zn 5.205 0.646 9.720", "Zn 4.817 10.465 7.923", "Zn 10.824 8.714 11.963", "Zn 12.571 0.833 10.564", "Zn 3.240 4.946 11.468", "Zn 4.228 12.499 0.253", "Zn 9.242 3.147 5.814", "Zn 10.696 1.478 3.626", "Zn 2.058 8.640 8.190", "Zn 10.172 2.022 10.959", "Zn 7.556 7.587 10.862", "Zn 0.713 8.732 2.074", "Zn 6.114 5.277 11.321", "Zn 1.797 7.664 12.434", "Zn 0.865 6.466 4.681", "Zn 1.331 1.074 3.577", "Zn 9.109 0.109 5.531", "Zn 4.396 9.693 5.095", "Zn 2.518 2.701 1.178", "Zn 2.502 11.088 2.800", "Zn 4.884 8.247 0.228", "Zn 4.417 1.101 2.927", "Zn 11.363 10.948 2.015", "Zn 10.982 4.148 8.507", "Zn 9.083 9.727 9.580", "Zn 3.185 7.533 3.109", "Zn 1.244 2.182 7.705", "Zn 1.416 5.279 2.086", "Zn 8.097 3.800 0.960", "Zn 8.126 10.746 7.217", "Zn 0.159 0.018 5.800", "Zn 11.000 8.031 3.743", "Zn 5.907 11.167 2.230", "O 0.387 8.234 3.993", "O 4.335 4.652 6.452", "O 10.644 0.160 2.133", "O 8.960 1.662 4.447", "O 12.550 8.364 0.295", "O 0.772 10.679 1.864", "O 1.428 1.025 9.481", "O 5.508 6.829 7.631", "O 11.078 6.743 11.278", "O 4.232 1.766 1.115", "O 0.177 5.807 6.388", "O 4.470 2.330 10.359", "O 5.363 7.850 5.063", "O 4.530 5.132 10.001", "O 7.503 2.165 1.810", "O 9.095 2.440 7.629", "O 2.805 8.840 6.371", "O 1.873 7.137 1.744", "O 8.709 10.790 5.215", "O 10.925 9.929 10.390", "O 4.418 11.373 6.141", "O 5.304 3.852 3.726", "O 7.963 5.651 10.202", "O 6.106 9.507 1.073", "O 3.230 8.853 12.043", "O 10.217 10.278 0.510", "O 0.209 4.897 3.655", "O 1.624 6.134 11.256", "O 10.700 9.965 3.580", "O 10.658 2.763 2.121", "O 1.814 0.493 6.855", "O 6.036 10.296 3.966", "O 3.022 9.408 3.662", "O 11.941 2.784 7.423", "O 12.197 12.432 12.200", "O 4.087 11.773 9.214", "O 4.786 4.539 0.053", "O 1.436 11.784 4.402", "O 1.766 3.606 6.110", "O 4.834 1.671 7.458", "O 9.922 10.223 7.835", "O 1.447 10.449 9.150", "O 12.382 1.726 4.557", "O 4.115 11.876 2.119", "O 4.813 7.179 2.038", "O 2.826 6.184 4.548", "O 10.796 0.506 9.728", "O 12.514 4.907 0.865", "O 7.885 6.489 6.428", "O 8.683 8.034 12.385", "O 5.697 7.272 11.304", "O 9.189 0.804 12.126", "O 10.639 6.757 2.353", "O 8.206 8.396 2.785", "O 11.969 2.473 11.673", "O 8.297 10.907 11.038", "O 3.062 1.764 4.228", "O 10.893 12.539 6.343", "O 8.049 8.238 9.148", "O 1.229 1.227 1.626", "O 12.557 10.300 6.539", "O 12.586 4.918 9.439", "O 6.525 3.828 8.250", "O 2.703 11.948 11.872", "O 7.470 12.550 6.660", "O 2.377 3.440 8.806", "O 7.866 11.493 1.952", "O 9.553 5.035 0.574", "O 7.189 3.538 11.733", "O 5.804 0.331 11.808", "O 2.139 3.353 11.953", "O 7.265 3.326 5.692", "O 9.912 3.719 10.145", "O 10.325 4.460 4.874", "O 5.707 0.799 4.361", "O 10.227 5.801 7.769", "O 0.063 8.050 8.572", "O 6.476 9.863 7.192", "O 3.903 9.074 9.105", "O 7.162 5.356 1.876", "O 10.571 7.878 5.678", "O 2.942 4.192 2.414", "O 2.704 6.696 8.158", "O 7.145 1.323 9.518"], "greatest_shear_stress_from_being_held_cubic_GPa": 0.9}, "network_in_r²SCAN": {"percent_of_atoms_by_their_number_of_bonds": {"In": {"5": 62, "6": 38}, "Zn": {"4": 88, "5": 12}, "O": {"3": 12, "4": 87, "5": 1}}, "bonds'_quartiles_Å": {"In–O": [2.111, 2.157, 2.222], "Zn–O": [1.95, 1.989, 2.034]}, "percent_of_linked_polyhedra_that_share": {"a corner": 80, "an edge": 19, "a face": 0}, "radius_of_a_cell's_widest_void_to_the_nuclei_Å": 2.6, "Bragg_strength": 0.26, "percent_of_crystal-like_atoms": 0, "mean_Bader_charges_e": {"In": 1.92, "Zn": 1.29, "O": -1.28}}, "edge_states_in_HSE06": {"highest_filled": {"atoms_that_it_is_spread_over": 21, "percent_on": {"In": 1, "Zn": 19, "O": 80}}, "lowest_empty": {"atoms_that_it_is_spread_over": 144, "percent_on": {"In": 22, "Zn": 31, "O": 47}}}, "warnings_on_these_values": ["permittivities: soft_polar_mode"], "values": {"gap, in eV": {"r²SCAN": 1.11, "TASK": 2.02, "HSE06": 2.24, "HISS": 3.13, "DD-PBE0": 2.92, "DD-RSH-CAM": 3.74, "G₀W₀ on r²SCAN": 2.54}, "valence edge against a reference at the O atoms, in eV": {"r²SCAN": -10.22, "TASK": -10.73, "HSE06": -11.08, "HISS": -12.1, "DD-PBE0": -11.48, "DD-RSH-CAM": -12.35}, "conduction edge against a reference at the O atoms, in eV": {"r²SCAN": -9.11, "TASK": -8.71, "HSE06": -8.84, "HISS": -8.98, "DD-PBE0": -8.56, "DD-RSH-CAM": -8.61}, "electron's effective mass, in m₀": {"r²SCAN": 0.2, "TASK": 0.26, "HSE06": 0.238}, "optical permittivity ε∞": {"r²SCAN": 4.42, "DD-PBE0": 3.88}, "ions' part of the static permittivity": {"r²SCAN": 8.3}, "density, in g/cm³": {"r²SCAN": 6.0}, "mean In–O bond, in Å": {"r²SCAN": 2.175}, "mean Zn–O bond, in Å": {"r²SCAN": 2.001}, "mean number of bonds of In": {"r²SCAN": 5.38}, "mean number of bonds of Zn": {"r²SCAN": 4.12}, "mean number of bonds of O": {"r²SCAN": 3.89}}, "ageing_in_r²SCAN": {"trials": 328, "of_which_lowered_the_cell": 2, "lower_forms_taken": 1, "each_cell's_fall_in_energy_eV": [0.04], "like_trials_afterwards_at_random_sites": 24, "falls_of_over_0.04_eV_in_those": []}, "note_on_the_runs": "A run of the ageing, or of its test, holds dozens to hundreds of relaxations, of which only the longest gives the steps and atoms below. A figure in a warning there is one run's.", "run_times": ["anneals by molecular dynamics, and relaxations with a learned potential, and not DFT, 7 runs (156 atoms): 128 to 1,186 s each on one shared H100.", "r²SCAN relaxation of the atoms and the volume, in our DFT code, 2 runs (156 atoms): 29 to 30 s each on 16 vCPUs (AMD EPYC).", "r²SCAN relaxations that age the cell, in our DFT code (157 atoms): 920 s on one H200.", "permittivities by perturbation theory, in r²SCAN and then DD-PBE0, in our DFT code (156 atoms): 144 s on one H200.", "single points in r²SCAN, TASK, HSE06, HISS, DD-PBE0, DD-RSH-CAM, with the search for lower states, in our DFT code (156 atoms): 153 s on one H200.", "G₀W₀ on r²SCAN, in our DFT code (156 atoms): 33 s on one H200.", "effective masses by perturbation theory, in r²SCAN, TASK and HSE06, in our DFT code (156 atoms): 25 s on one H200.", "r²SCAN relaxations that test the cell's ageing, in our DFT code (155 atoms): 91 s on one H200."]}